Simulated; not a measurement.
{"formula": "HfPdSn", "space_group": "P6_3mc", "property": "plasma frequency and Fermi velocity", "method": {"name": "r²SCAN", "program": "The DFT code and BoltzTraP2 26.3.1", "known_error": "In our tests on 28 metals, its plasma frequencies missed the measured ones by 13% in the median and were mostly too high, most of all in the magnets Fe and FeSn, at 1.7 and 2.6 times the measured."}, "notes": ["BoltzTraP2 interpolated the bands from 162 irreducible k-points. The sums over the Fermi surface are at 300 K, without spin–orbit coupling. The plasma frequency is Drude's, unscreened. All electrons are taken to have one mean free path λ, which isn't calculated. Correlations that make electrons heavier are left out."], "structure": {"cell": {"a": 4.478, "c": 6.899}, "sites": [["Hf", "2a", 0, 0, 0], ["Pd", "2b", "1/3", "2/3", 0.15], ["Sn", "2b", "1/3", "2/3", 0.76]], "relaxed_in": "r²SCAN", "starting_structure": "a calculated one from the Open Quantum Materials Database"}, "values": {"plasma_frequency_eV": 2.0, "rms_fermi_velocity_1e5_m_per_s": 3.99, "resistivity_times_mean_free_path_1e-16_ohm_m2": 58.7, "lowest_plasma_frequency_eV": 1.49, "highest_plasma_frequency_eV": 2.21, "resistivity_times_mean_free_path_along_best_axis_1e-16_ohm_m2": 51.5, "resistivity_times_mean_free_path_along_worst_axis_1e-16_ohm_m2": 81.3}, "ground_state": {"method": "r²SCAN", "program": "dft", "energy_above_hull_meV_per_atom": 100, "magnetic_order": "none"}, "notes_on_the_results": {"notes": ["The plasma frequency is 2.21 eV in the ab plane and 1.49 along c, with a root mean square of 2.00. On their own k-mesh, these sums have 0.19 states per eV and atom at the Fermi level.", "The resistivity times λ is 51.5 × 10⁻¹⁶ Ω m² in the ab plane and 81.3 along c, with a harmonic mean of 58.7.", "The remaining notes are on the crystal's structure and ground state.", "The crystal lies 100 meV per atom above another structure of this formula, a measured one (COD 1527754) in space group F-43m."]}, "run_times": {"this_property": ["r²SCAN single point with band energies, 2 runs (6 atoms, 486 k-points): 24 s (bands at 64 k-points) and 36 s (bands at 162 k-points) on 4 vCPUs (Intel Xeon).", "r²SCAN single point with band energies (6 atoms, 486 k-points, bands at 320 k-points): 18 s on 16 vCPUs (Intel Xeon).", "BoltzTraP2, band interpolation and Boltzmann transport, 2 runs (6 atoms): 4 s (3 bands, 64 irreducible k-points) and 5 s (5 bands, 162 irreducible k-points) on 4 vCPUs (AMD EPYC).", "Together these used 9.4 vCPU-minutes."]}}